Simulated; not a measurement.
{"formula": "TlSmW2O8", "space_group": "C2/c", "property": "band gap under pressure", "method": {"name": "r²SCAN, from cells of slightly less and more volume with the shape and atoms relaxed, at 0 K", "program": "our DFT code", "known_error": "In our tests of r²SCAN on nine mostly stiff crystals without moments, the gap's dE/d ln V was on average 1.0 eV from the measured one and its dE/dP 7 meV per GPa, though a soft crystal's error per GPa can be many times that; none of those tests used our PAW files with 4f in the core."}, "notes": ["With 4f held in the core, the band edges are those of the other electrons, and the real crystal may have a 4f level between them.", "The slopes leave out spin–orbit coupling, which can change them.", "The remaining notes are on the crystal's structure and ground state.", "Sm is calculated as trivalent, with its 4f electrons held in the core, so their moment and levels are left out. Its PAW file is pslibrary's, regenerated with an added f projector that was set by agreement with VASP.", "Sm's empty 4f level may really lie below the conduction band, and narrow the gap.", "The gap in r²SCAN is usually too narrow, unless a real 4f level lies inside it.", "The ground state's values with spin–orbit coupling are our DFT code's without it, plus the changes that VASP finds in r²SCAN, since our DFT code can't add it with our PAW files that hold 4f electrons in the core."], "values": {"gap_slope_with_pressure_meV_per_GPa": -58.9, "gap_slope_with_log_volume_eV": 5.97, "least_direct_gap_slope_with_log_volume_eV": 5.6, "hydrostatic_bulk_modulus_GPa": 101}, "structure": {"cell": {"a": 10.77, "b": 10.604, "c": 7.599, "beta": 130.62}, "sites": [["Tl", "4e", 0, 0.2055, 0.25], ["Sm", "4e", 0, 0.7728, 0.25], ["W", "8f", 0.1944, 0.4991, 0.7334], ["O", "8f", 0.0252, 0.3941, 0.9744], ["O", "8f", 0.1299, 0.0775, 0.6901], ["O", "8f", 0.1885, 0.4285, 0.4402], ["O", "8f", 0.2313, 0.1567, 0.1324]], "relaxed_in": "r²SCAN", "starting_structure": "a measured one from the Crystallography Open Database"}, "ground_state": {"method": "r²SCAN", "program": "our DFT code", "energy_above_hull_meV_per_atom": 0, "band_gap_eV": 3.71, "band_gap_with_spin_orbit_eV": 3.65, "magnetic_order_without_4f_moments": "none"}, "notes_on_the_results": {"notes": ["With 2% less and more volume (steps of 0.02 in ln V), and the shape and atoms relaxed, the pressure changes by +2.16 and −1.89 GPa, which is a bulk modulus of 101 GPa. Each 1% of volume changes a by 0.46%, b by 0.24% and c by 0.45%, and the angles too.", "The r²SCAN gap changes by −121 meV when squeezed and by +118 meV when stretched, so dE/d ln V is 5.97 eV and dE/dP is −58.9 meV per GPa.", "The least direct gap changes by −114 meV when squeezed and by +110 meV when stretched, so its dE/d ln V is 5.60 eV and its dE/dP is −55.3 meV per GPa."]}, "run_times": {"this_property": ["Our DFT code, r²SCAN relaxation in a fixed cell, 9 runs (24 atoms, 5×5×5 k-mesh): from 19 s (3 steps) to 55 s (7 steps) on 16 vCPUs, summing to 4.6 min.", "Our DFT code, r²SCAN single point with band energies, 3 runs (24 atoms, 3×3×3 k-mesh, bands at 52 k-points): 10 to 13 s each on 16 vCPUs (AMD EPYC), summing to 33 s.", "Together these used 83 vCPU-minutes."]}}